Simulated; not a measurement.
{"formula": "K2PuO4", "space_group": "I4/mmm", "property": "effective masses", "method": {"name": "r²SCAN without spin–orbit coupling or phonons, as the bare bands' conductivity masses, averaged over each edge's carriers at 300 K", "program": "The DFT code and BoltzTraP2 26.3.1"}, "notes": ["A carrier's mass is the harmonic mean over directions.", "The distance to the next band is the least at one k-point, among the states within 0.1 eV of the edge.", "The moments are held in their order, which a real crystal may have lost at 300 K. Another order, even of nearly the same energy, can halve or double a heavy mass.", "Values are capped at 50 mₑ. A heavier mass is only rough, and the interpolation's noise can make it far too light.", "In reality an actinide's 5f bands are much changed by spin–orbit coupling and by correlation, which are left out, so the figures for any edge that is made of them are only a rough guide.", "The remaining notes are on the crystal's structure and ground state.", "A partly filled 5f shell has several states in r²SCAN, and a calculation can end in one that is up to 0.1 eV per atom above the lowest, with another gap and another ranking of the magnetic orders.", "r²SCAN puts the filled 5f levels of plutonium too high and the empty ones too low, so the real gap may be much wider than r²SCAN's, as it was by 1.5 to 2 eV in our tests of three dioxides.", "The ground state's two gaps alone don't show whether spin–orbit coupling has inverted the bands.", "With spin–orbit coupling a gap in r²SCAN is usually too narrow, unless the bands are inverted, so it needn't be nearer the real one than the gap without.", "r²SCAN can choose the wrong magnetic order, or give one to a crystal that really has none."], "caution": "Some of these results are doubtful; see the notes after them.", "values": {"electron_mass_mₑ": 3.7, "electron_masses_by_direction_mₑ": {"in the ab plane": 2.5, "along c": "over 50"}, "electron_density_of_states_mass_mₑ": 9.4, "effective_density_of_conduction_states_at_300_K_per_cm3": 7.2e+20, "distance_to_the_next_conduction_band_of_its_spin_eV": 0.0, "hole_mass_mₑ": 11, "hole_masses_by_direction_mₑ": {"in the ab plane": 7.7, "along c": "over 50"}, "hole_density_of_states_mass_mₑ": 13, "effective_density_of_valence_states_at_300_K_per_cm3": 1.1e+21, "distance_to_the_next_valence_band_of_its_spin_eV": 0.82}, "structure": {"cell": {"a": 4.311, "c": 13.021}, "sites": [["K", "4e", 0, 0, 0.3524], ["Pu", "2a", 0, 0, 0], ["O", "4c", 0, 0.5, 0], ["O", "4e", 0, 0, 0.1445]], "relaxed_in": "r²SCAN", "starting_structure": "a calculated one from the Materials Project"}, "ground_state": {"method": "r²SCAN", "program": "dft", "energy_above_hull_meV_per_atom": 0, "magnetic_order": "antiferromagnetic"}, "notes_on_the_results": {"notes": ["Spin–orbit coupling, which is left out, takes much of r²SCAN's gap, so the real masses may be far from these, and even several times lighter.", "Electrons: 2.50 mₑ in the ab plane and 1900 along c, with a harmonic mean of 3.75. Their density-of-states mass, with all bands and valleys, is 9.38 mₑ. Two bands of one spin meet at the edge, to within 5 meV.", "Holes: 7.68 mₑ in the ab plane and 840 along c, with a harmonic mean of 11.5. Their density-of-states mass, with all bands and valleys, is 12.8 mₑ. At the edge's own wavevector, the next band of its spin lies 0.92 eV lower. Among the states within 0.1 eV of the edge, that vertical distance falls to about 0.82 eV.", "The gap of these bands, 0.54 eV, is well under HSE06's, 2.52, so their edges may be other states than the real ones, or have other shapes.", "The magnetic cell is twice as large as the crystal's primitive cell. That folds the bands, so the next band can be the same one, brought from another wavevector.", "The remaining notes are on the crystal's structure and ground state.", "The ground state's moments on plutonium are the spins alone, without the orbital moments that spin–orbit coupling brings. The real moments on plutonium, and their order, may be quite different, or they may vanish."], "on_the_method": {"known_error": "We have no test on magnets or on bands as narrow as its electrons' and holes', whose masses depend strongly on the functional, and whose real carriers often hop as small polarons."}}, "run_times": {"this_property": ["r²SCAN single point with band energies, 6 runs (14 atoms, 400 k-points, spin-polarised): from 43 s (bands at 111 k-points) to 77 s (bands at 320 k-points) on 16 vCPUs (Intel Xeon), summing to 5.8 min.", "BoltzTraP2, band interpolation and Boltzmann transport (14 atoms, 6 bands, 370 irreducible k-points): 4 s on 4 vCPUs (AMD EPYC).", "Together these used 93 vCPU-minutes."]}}